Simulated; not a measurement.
{"material": "HfOs on InGaAs₂(001)", "family": "metallic compounds on III–V and II–VI semiconductors", "design": {"semiconductor": "InGaAs2", "face": "(001)", "contact": "HfOs"}, "name": "HfOs on InGaAs₂(001)", "semiconductor": "InGaAs2", "semiconductor_face": "(001)", "contact": "HfOs", "contact_structure": "relaxed from COD 1523505", "contact_space_group": "Pm-3m", "spin": "none, so any magnetic order is left out", "terminating_element": null, "segregated_element": null, "method": "Periodic cells of alternating semiconductor and contact, each with two interfaces and its own orientation of the contact, which takes the strain. The learned potential PET-MAD chose each cell's endings and arrangement. Our DFT code then relaxed all but the semiconductor's middle in r²SCAN (PAW, 480 eV). A barrier joins r²SCAN's Fermi level to the bulk's HSE06 band edges through the electrostatic potential in that middle, with spin–orbit coupling in the valence edge. It and the interface energy are means of the cell's two interfaces. The interface energy is against the bulk semiconductor and the strained contact, whose strain energy is the learned potential's, at the chemical potentials given, which are in the middle of any range that is left free, and against the pure element for any added atoms. That with no reservoir has each cell at the potentials that favour it least, of those that the two crystals allow with the difference between the two mixed elements held as given. A relaxation has settled once its forces are under 0.12 eV/Å and the next step promises under 0.03 eV, or once they are under 0.35 eV/Å and two steps have gained under 0.03 eV.", "check_against_measurements": {"summary": "This method failed its comparison with measurements on such contacts. Against 47 published barriers of cleanly laid contacts on III–V crystals, nearly all pure metals and two on an antimony-covered face, it was 0.30 eV off (root mean square), and 0.19 eV too low on average. The difference between two contacts on one crystal was 0.22 eV off, which is worse than the 0.17 eV of predicting none, though the difference between two semiconductors under one metal did beat that. These compounds, the ordered alloys and interface energies are unchecked. So these values are this method's, and aren't known to be a real contact's.", "properties": {}}, "notes": ["with one cell, the barrier is that of the arrangement found, and another search could give a different one", "arsenic's chemical potential is against its layers as r²SCAN relaxed them, which lie much further apart than in grey arsenic", "every interface is clean and at 0 K; the search lets the outer 3 to 4 Å of each crystal mix, which for a reactive metal can take up most or all of the contact, as that may be only 11 Å thick", "the search is short and can miss the lowest arrangement, and the barriers have no image lowering or band bending", "the k-mesh is shifted to leave out the zone's centre, so states at a band's very edge aren't sampled; a negative barrier means that the Fermi level lies in the band, and its size is rough", "VASP supplied the band edges' small steps from the k-mesh to the true extrema, and the spin–orbit shift", "the two mixed elements' chemical potentials differ as the energies of formation of InAs and GaAs do, or as nearly as the contact allows", "InGaAs₂ is an ordered crystal, which stands for the alloy with equal parts"], "caution": "Some of these results are doubtful; see the notes after them.", "electron_barrier_eV": -0.09, "hole_barrier_eV": 0.61, "hse06_band_gap_eV": 0.52, "interface_energy_J_per_m2": 0.72, "interface_energy_with_no_reservoir_J_per_m2": 1.56, "values_are": "means over the cells", "cells_without_a_result": 0, "barrier_standard_error_eV": 0.14, "barrier_standard_error_is": "from the 0.14 eV by which such a contact's cells usually scatter", "chemical_potentials_against_the_elements_eV": {"In": -0.36, "Ga": -0.49, "As": -0.36, "Hf": -0.77, "Os": -0.77}, "cells": [{"contact_face": "(100)", "contact_strains_percent": [1.2, 1.2], "area_angstrom2": 86.3, "formula": "As48Ga20Hf40In20Os32", "electron_barrier_eV": -0.09, "hole_barrier_eV": 0.61, "interface_energy_J_per_m2": 0.72, "k_mesh": [4, 4, 1], "largest_force_eV_per_angstrom": 0.088, "relaxation_settled": true, "thickest_mixed_layer_angstrom": 0.0, "contact_atoms": 72, "contact_atoms_over_3.6_angstrom_from_the_semiconductors": 45, "structure_from_the_learned_potential": {"lattice_angstrom": [[4.154, 8.308, 0.0], [-8.308, 4.154, 0.0], [1.227, 0.502, 40.429]], "species": ["Hf", "Hf", "Hf", "Hf", "Hf", "Hf", "Hf", "Hf", "Os", "Os", "Os", "Os", "Os", "Os", "Os", "Os", "Hf", "Hf", "Hf", "Hf", "Hf", "Hf", "Hf", "Hf", "As", "As", "As", "As", "As", "As", "In", "In", "In", "In", "In", "As", "As", "As", "As", "As", "Ga", "Ga", "Ga", "Ga", "Ga", "As", "As", "As", "As", "As", "In", "In", "In", "In", "In", "As", "As", "As", "As", "As", "Ga", "Ga", "Ga", "Ga", "Ga", "As", "As", "As", "As", "As", "In", "In", "In", "In", "In", "As", "As", "As", "As", "As", "Ga", "Ga", "Ga", "Ga", "Ga", "As", "As", "As", "As", "As", "In", "In", "In", "In", "In", "As", "As", "As", "As", "As", "Ga", "Ga", "Ga", "Ga", "Ga", "As", "As", "As", "As", "As", "As", "As", "Hf", "Hf", "Hf", "Hf", "Hf", "Hf", "Hf", "Hf", "Os", "Os", "Os", "Os", "Os", "Os", "Os", "Os", "Hf", "Hf", "Hf", "Hf", "Hf", "Hf", "Hf", "Hf", "Os", "Os", "Os", "Os", "Os", "Os", "Os", "Os", "Hf", "Hf", "Hf", "Hf", "Hf", "Hf", "Hf", "Hf", "Os", "Os", "Os", "Os", "Os", "Os", "Os", "Os"], "cartesian_positions_angstrom": [[0.95, 8.359, -16.914], [-1.122, 4.198, -16.864], [-4.242, 3.173, -16.884], [-0.084, 1.085, -16.896], [1.994, 5.234, -16.866], [-2.169, 7.313, -16.827], [-5.274, 6.285, -16.84], [-3.206, 10.428, -16.84], [0.955, 3.123, -15.258], [-1.15, 9.41, -15.25], [-2.162, 2.127, -15.236], [-6.327, 4.203, -15.265], [-3.198, 5.236, -15.2], [3.056, 7.339, -15.253], [-0.085, 6.255, -15.194], [-4.235, 8.359, -15.188], [0.952, 8.382, -13.779], [-1.007, 4.066, -13.584], [-4.303, 3.183, -13.688], [1.935, 5.25, -13.624], [-2.097, 7.263, -13.531], [-0.113, 1.09, -13.624], [-5.381, 6.267, -13.514], [-3.218, 10.529, -13.494], [-4.228, 8.363, -12.421], [-3.11, 5.09, -12.384], [-0.987, 9.339, -12.303], [2.806, 7.428, -12.198], [-6.38, 4.293, -11.922], [0.873, 3.886, -11.566], [-1.771, 2.125, -10.846], [-2.033, 6.804, -10.432], [1.953, 5.956, -10.113], [-2.012, 10.608, -10.051], [-6.307, 6.194, -9.957], [-3.876, 2.14, -8.837], [-0.131, 6.273, -8.626], [-4.184, 10.314, -8.636], [-0.195, 2.004, -8.604], [-4.038, 6.276, -8.708], [-4.092, 4.154, -7.353], [-4.131, 8.266, -7.236], [-0.035, -0.032, -7.239], [-0.046, 4.136, -7.282], [0.037, 8.39, -7.337], [-6.199, 4.146, -5.972], [2.062, 4.15, -5.939], [2.056, 8.302, -5.906], [-2.088, 4.157, -5.911], [-2.034, 8.326, -5.933], [-2.077, 10.385, -4.323], [-6.231, 6.231, -4.323], [2.077, 6.231, -4.323], [-2.077, 2.077, -4.323], [-2.077, 6.231, -4.323], [-4.154, 2.077, -2.726], [-4.154, 6.231, -2.726], [-4.154, 10.385, -2.726], [0.0, 2.077, -2.726], [0.0, 6.231, -2.726], [-4.154, 4.154, -1.363], [-4.154, 8.308, -1.363], [0.0, 0.0, -1.363], [0.0, 4.154, -1.363], [0.0, 8.308, -1.363], [-6.231, 4.154, 0.0], [2.077, 4.154, 0.0], [2.077, 8.308, 0.0], [-2.077, 4.154, 0.0], [-2.077, 8.308, 0.0], [-2.077, 10.385, 1.597], [-6.231, 6.231, 1.597], [2.077, 6.231, 1.597], [-2.077, 2.077, 1.597], [-2.077, 6.231, 1.597], [-4.154, 2.077, 3.195], [-4.154, 6.231, 3.195], [-4.154, 10.385, 3.195], [0.0, 2.077, 3.195], [0.0, 6.231, 3.195], [-4.154, 4.154, 4.557], [-4.154, 8.308, 4.557], [0.0, 0.0, 4.557], [0.0, 4.154, 4.557], [0.0, 8.308, 4.557], [-6.22, 4.141, 5.972], [2.064, 4.187, 5.912], [2.065, 8.348, 5.929], [-2.073, 4.138, 5.927], [-2.066, 8.265, 5.927], [1.989, 6.275, 7.492], [-6.21, 6.288, 7.507], [-2.077, 6.187, 7.529], [-2.062, 2.099, 7.557], [-2.017, 10.312, 7.537], [-4.217, 10.368, 9.019], [0.029, 2.063, 9.159], [-4.139, 6.212, 9.15], [-4.077, 2.035, 9.229], [-0.034, 6.154, 9.216], [-7.562, 4.069, 10.179], [-5.052, 4.129, 10.171], [-4.155, 8.35, 10.412], [-0.261, 8.237, 10.517], [0.19, 4.058, 10.624], [-2.184, 9.077, 11.759], [-6.005, 7.904, 12.068], [-1.028, 2.587, 12.576], [1.097, 6.952, 12.568], [-4.047, 11.892, 12.621], [-5.024, 4.556, 12.657], [-2.03, 5.753, 12.725], [0.17, 4.719, 13.699], [-7.099, 5.792, 13.763], [-4.107, 6.866, 13.844], [-5.141, 9.843, 13.873], [-1.99, 10.809, 13.879], [-1.011, 7.885, 13.877], [2.18, 8.871, 13.945], [-3.008, 3.628, 13.979], [1.145, 6.776, 15.471], [-4.037, 11.983, 15.49], [-0.903, 2.634, 15.484], [-1.977, 5.749, 15.497], [0.093, 9.884, 15.505], [-5.094, 4.71, 15.513], [-3.058, 8.853, 15.528], [-6.14, 7.806, 15.521], [0.103, 4.708, 17.087], [-7.163, 5.744, 17.1], [-4.055, 6.782, 17.135], [-1.979, 10.932, 17.137], [-0.944, 7.818, 17.136], [-5.098, 9.898, 17.136], [2.184, 8.862, 17.139], [-3.01, 3.672, 17.148], [-0.93, 2.629, 18.714], [-4.051, 11.973, 18.718], [-5.093, 4.702, 18.722], [0.101, 9.893, 18.737], [1.137, 6.778, 18.717], [-6.133, 7.819, 18.73], [-3.014, 8.856, 18.749], [-1.972, 5.742, 18.729], [2.177, 8.858, 20.334], [-5.091, 9.894, 20.348], [-1.975, 10.933, 20.354], [-0.937, 7.819, 20.359], [0.104, 4.705, 20.335], [-7.165, 5.744, 20.328], [-4.052, 6.784, 20.355], [-3.014, 3.668, 20.344], [-0.935, 2.629, 21.95], [-4.05, 11.968, 21.955], [-5.09, 4.703, 21.955], [0.096, 9.894, 21.972], [1.138, 6.776, 21.967], [-6.126, 7.82, 21.958], [-3.01, 8.855, 21.988], [-1.972, 5.745, 21.978]]}, "structure_relaxed_in_r2scan": {"lattice_angstrom": [[4.154, 8.308, 0.0], [-8.308, 4.154, 0.0], [1.21, 0.52, 40.47]], "species": ["Hf", "Hf", "Hf", "Hf", "Hf", "Hf", "Hf", "Hf", "Os", "Os", "Os", "Os", "Os", "Os", "Os", "Os", "Hf", "Hf", "Hf", "Hf", "Hf", "Hf", "Hf", "Hf", "As", "As", "As", "As", "As", "As", "In", "In", "In", "In", "In", "As", "As", "As", "As", "As", "Ga", "Ga", "Ga", "Ga", "Ga", "As", "As", "As", "As", "As", "In", "In", "In", "In", "In", "As", "As", "As", "As", "As", "Ga", "Ga", "Ga", "Ga", "Ga", "As", "As", "As", "As", "As", "In", "In", "In", "In", "In", "As", "As", "As", "As", "As", "Ga", "Ga", "Ga", "Ga", "Ga", "As", "As", "As", "As", "As", "In", "In", "In", "In", "In", "As", "As", "As", "As", "As", "Ga", "Ga", "Ga", "Ga", "Ga", "As", "As", "As", "As", "As", "As", "As", "Hf", "Hf", "Hf", "Hf", "Hf", "Hf", "Hf", "Hf", "Os", "Os", "Os", "Os", "Os", "Os", "Os", "Os", "Hf", "Hf", "Hf", "Hf", "Hf", "Hf", "Hf", "Hf", "Os", "Os", "Os", "Os", "Os", "Os", "Os", "Os", "Hf", "Hf", "Hf", "Hf", "Hf", "Hf", "Hf", "Hf", "Os", "Os", "Os", "Os", "Os", "Os", "Os", "Os"], "cartesian_positions_angstrom": [[0.944, 8.297, -16.91], [-1.127, 4.143, -16.867], [-4.243, 3.115, -16.901], [-0.092, 1.029, -16.9], [1.981, 5.172, -16.86], [-2.173, 7.253, -16.812], [-5.272, 6.227, -16.858], [-3.218, 10.366, -16.841], [0.949, 3.054, -15.267], [-1.142, 9.376, -15.289], [-2.165, 2.068, -15.273], [-6.328, 4.142, -15.31], [-3.193, 5.157, -15.253], [3.018, 7.267, -15.262], [-0.097, 6.199, -15.223], [-4.246, 8.302, -15.216], [0.911, 8.367, -13.78], [-0.994, 4.017, -13.562], [-4.316, 3.128, -13.707], [1.893, 5.155, -13.615], [-2.097, 7.213, -13.512], [-0.092, 1.051, -13.646], [-5.365, 6.164, -13.596], [-3.195, 10.469, -13.518], [-4.257, 8.286, -12.446], [-3.114, 5.038, -12.429], [-0.992, 9.318, -12.265], [2.826, 7.381, -12.333], [-6.39, 4.271, -11.905], [0.735, 4.087, -11.398], [-1.701, 2.225, -10.874], [-2.008, 6.821, -10.43], [1.978, 6.044, -10.104], [-1.985, 10.644, -10.016], [-6.333, 6.249, -10.029], [-3.836, 2.157, -8.818], [-0.11, 6.338, -8.584], [-4.169, 10.339, -8.605], [-0.179, 2.024, -8.582], [-4.063, 6.287, -8.727], [-4.104, 4.176, -7.37], [-4.138, 8.26, -7.242], [-0.025, -0.01, -7.227], [-0.033, 4.159, -7.288], [0.036, 8.431, -7.311], [-6.196, 4.146, -5.957], [2.066, 4.154, -5.928], [2.062, 8.307, -5.89], [-2.091, 4.17, -5.915], [-2.045, 8.334, -5.922], [-2.077, 10.385, -4.323], [-6.231, 6.231, -4.323], [2.077, 6.231, -4.323], [-2.077, 2.077, -4.323], [-2.077, 6.231, -4.323], [-4.154, 2.077, -2.726], [-4.154, 6.231, -2.726], [-4.154, 10.385, -2.726], [0.0, 2.077, -2.726], [0.0, 6.231, -2.726], [-4.154, 4.154, -1.363], [-4.154, 8.308, -1.363], [0.0, 0.0, -1.363], [0.0, 4.154, -1.363], [0.0, 8.308, -1.363], [-6.231, 4.154, 0.0], [2.077, 4.154, 0.0], [2.077, 8.308, 0.0], [-2.077, 4.154, 0.0], [-2.077, 8.308, 0.0], [-2.077, 10.385, 1.597], [-6.231, 6.231, 1.597], [2.077, 6.231, 1.597], [-2.077, 2.077, 1.597], [-2.077, 6.231, 1.597], [-4.154, 2.077, 3.195], [-4.154, 6.231, 3.195], [-4.154, 10.385, 3.195], [0.0, 2.077, 3.195], [0.0, 6.231, 3.195], [-4.154, 4.154, 4.557], [-4.154, 8.308, 4.557], [0.0, 0.0, 4.557], [0.0, 4.154, 4.557], [0.0, 8.308, 4.557], [-6.221, 4.193, 5.961], [2.071, 4.193, 5.907], [2.083, 8.389, 5.904], [-2.06, 4.161, 5.892], [-2.072, 8.297, 5.906], [2.056, 6.313, 7.448], [-6.204, 6.324, 7.562], [-2.069, 6.21, 7.49], [-1.956, 2.14, 7.539], [-2.021, 10.359, 7.508], [-4.189, 10.394, 9.032], [0.047, 2.204, 9.238], [-4.085, 6.254, 9.152], [-4.037, 2.167, 9.122], [0.018, 6.246, 9.099], [-7.578, 4.144, 10.157], [-5.065, 4.199, 10.158], [-4.114, 8.373, 10.462], [-0.316, 8.359, 10.26], [0.114, 4.303, 10.751], [-2.058, 9.109, 11.693], [-5.881, 7.872, 12.126], [-1.062, 2.492, 12.66], [1.046, 6.912, 12.616], [-4.066, 11.801, 12.609], [-5.08, 4.474, 12.657], [-2.112, 5.74, 12.767], [0.14, 4.65, 13.56], [-7.119, 5.761, 13.814], [-4.149, 6.811, 13.966], [-5.156, 9.78, 13.916], [-2.003, 10.744, 13.916], [-1.051, 7.848, 13.912], [2.146, 8.805, 14.007], [-3.034, 3.574, 14.012], [1.103, 6.747, 15.524], [-4.063, 11.934, 15.524], [-0.962, 2.554, 15.536], [-2.031, 5.698, 15.55], [0.056, 9.835, 15.561], [-5.121, 4.646, 15.561], [-3.095, 8.8, 15.566], [-6.19, 7.736, 15.556], [0.06, 4.663, 17.063], [-7.197, 5.696, 17.127], [-4.086, 6.73, 17.181], [-2.007, 10.881, 17.165], [-0.974, 7.765, 17.161], [-5.138, 9.844, 17.16], [2.15, 8.806, 17.174], [-3.039, 3.62, 17.174], [-0.96, 2.586, 18.746], [-4.081, 11.927, 18.756], [-5.124, 4.653, 18.76], [0.074, 9.851, 18.773], [1.106, 6.733, 18.752], [-6.163, 7.783, 18.767], [-3.041, 8.817, 18.782], [-1.999, 5.698, 18.762], [2.148, 8.818, 20.371], [-5.122, 9.851, 20.382], [-2.002, 10.89, 20.392], [-0.964, 7.778, 20.396], [0.076, 4.666, 20.356], [-7.192, 5.708, 20.357], [-4.08, 6.745, 20.39], [-3.041, 3.627, 20.372], [-0.962, 2.591, 21.967], [-4.084, 11.93, 21.985], [-5.12, 4.666, 21.966], [0.066, 9.853, 21.995], [1.11, 6.739, 21.986], [-6.156, 7.784, 21.979], [-3.038, 8.818, 22.011], [-1.994, 5.708, 21.99]]}}], "notes_on_the_results": {"notes": ["in cell 1 the two interfaces together are rich in the semiconductor's anions, as the search could choose among a face's endings and add atoms; a real contact with fewer to draw on could have another barrier", "at electron barriers under 0.17 eV the Fermi level is inside r²SCAN's own conduction band, whose electrons may hold the barrier up", "the search could add or remove atoms at the chemical potentials given, as if from a reservoir, and the interface energy includes what that gained; had the two crystals been their only source, with pure elements left over or the alloy's proportions shifted, the same cells would give 1.56 J/m², or less if those elements reacted in turn", "along (001) this ordered alloy is a stack of pure planes, and the search tried only three of each face's four endings, so which parent compound's layer meets the contact, and a surplus of up to a plane, may come from that limit or from only a slight preference", "the calculated gap is 0.2 to 0.4 eV narrower than the measured one"]}, "run_times": ["structure search with the learned potential PET-MAD, 5 runs (111 to 163 atoms): 390 to 982 s each on 16 vCPUs (AMD EPYC, Intel Xeon).", "r²SCAN relaxation in our DFT code (160 atoms): 625 s on 16 vCPUs (AMD EPYC).", "r²SCAN single point in our DFT code (160 atoms): 1,049 s on 60 vCPUs (AMD EPYC)."]}